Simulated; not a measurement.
{"material": "TiAl(101) on Sr-ended SrZrO₃(101) (orthorhombic perovskite structure)", "family": "metal films on oxides and halides", "design": {"metal": "TiAl(101)", "substrate": "SrZrO3(101):Sr"}, "interface": "TiAl(101) on Sr-ended SrZrO₃(101) (orthorhombic perovskite structure)", "metal_structure": "L1₀", "model": "A clean film on a clean face, at 0 K. It is strained to a common cell with at least six of its atoms to a layer, and never to a smaller one or a multiple of that, even where the two lattices match, so it usually meets the face at many different sites. The work of adhesion is the work to part them, or twice the metal's surface energy if that is less. The contact angle follows from it by the Young–Dupré equation.", "method": "r²SCAN+rVV10 with PAW at 450 eV, in the DFT code. The learned potential PET-MAD searched for the face's reconstruction and the film's placing, and DFT relaxed the lowest that it found, with the ceramic's lower half held and the film's outer layers rigid. There is no dipole correction. Each material's crystal and surface energy, and an insulator's band edges, were calculated once beforehand, and aren't among this design's timed runs.", "check_against_measurements": {"summary": "The work of adhesion was compared with published wetting, mostly read at second hand (Harding 1970, Ogino 1973, Li 1992, Gladkikh 2015, and others). Nearly all is of liquid drops, whose works were divided by 0.78, the median ratio of the liquids' measured tensions to the calculated surface energies. On 46 pairs, changes were 0.73 J/m² off, against 0.84 for predicting none, but changes of substrate alone were no better than predicting none, and Fe, Co and Ni on silica came out about 1 J/m² too low. So the least change is supported only for a change of metal. A single contact angle, fitted to all pairs, does better, at 0.60. Pairs that reacted in the laboratory were left out, though some are allowed here, such as Ti on MgO. The angle was not scored, and the height and the barrier are unchecked. Three pairs that were found later, on Y₂O₃ and BaTiO₃, were missed by 0.4 to 0.6 J/m², and leave those figures nearly as they are. Only 16 of the listed crystals were compared, so the rest are unchecked, as are films of Sb, Bi and compounds.", "properties": {"work of adhesion": {"bar": "missed, with an error in a change of 0.73 J/m² where at most 0.45 was allowed, and 73% of signs right where 80% were needed", "least_change_taken_as_resolved": "0.8 J/m²"}}, "failed": {"a work of adhesion's change between two substrates": "an error in a change of 0.68 J/m², against a bar of 0.45 and 0.60 for predicting no change"}}, "warnings": ["This face's ending names its highest atoms, or an ionic crystal's highest cation, which needn't make up its whole outer plane.", "To fit the cell, the film is strained by over 7% in one direction, far more than a thick film would hold. The work to part is that strained film's, while the metal's surface energy, which sets the contact angle and caps the work of adhesion, is the unstrained one.", "A barrier below about 1 eV may be no barrier at all, since r²SCAN's Fermi level stops near its own conduction edge, which lies up to 0.8 eV below HSE06's.", "The film is perfectly ordered, and none of its elements is let gather at a face. Its contact angle is only formal."], "work_of_adhesion_J_per_m2": 1.2, "work_to_part_J_per_m2": 1.2, "work_to_part_before_sides_relax_J_per_m2": 2.13, "work_to_part_by_PET_MAD_J_per_m2": 0.87, "given_back_as_sides_relax_J_per_m2": {"film": 0.65, "ceramic": 0.27}, "contact_angle_degrees": 115, "metal_surface_energy_J_per_m2": 2.05, "ceramic_surface_energy_mean_of_both_faces_J_per_m2": 1.44, "first_layer_above_highest_ceramic_atom_angstrom": 2.46, "first_layer_to_nearest_ceramic_atom": {"Al–Sr": {"least_angstrom": 3.1, "mean_angstrom": 3.33, "film_atoms": 10, "film_atoms_near_the_least": 8, "near_means_within_angstrom": 0.35}, "Al–O": {"least_angstrom": 1.9, "mean_angstrom": 3.19, "film_atoms": 10, "film_atoms_near_the_least": 2, "near_means_within_angstrom": 0.35}, "Al–Zr": {"least_angstrom": 3.98, "mean_angstrom": 5.0, "film_atoms": 10, "film_atoms_near_the_least": 2, "near_means_within_angstrom": 0.35}, "Ti–Sr": {"least_angstrom": 3.13, "mean_angstrom": 3.38, "film_atoms": 10, "film_atoms_near_the_least": 8, "near_means_within_angstrom": 0.35}, "Ti–O": {"least_angstrom": 1.94, "mean_angstrom": 3.01, "film_atoms": 10, "film_atoms_near_the_least": 4, "near_means_within_angstrom": 0.35}, "Ti–Zr": {"least_angstrom": 4.1, "mean_angstrom": 4.89, "film_atoms": 10, "film_atoms_near_the_least": 4, "near_means_within_angstrom": 0.35}}, "in_the_top_angstrom_of_a_cell_of_the_bare_face": "4 O and 4 Sr", "area_angstrom2": 134.3, "film_principal_strains": [0.05, -0.0758], "angle_as_laid_between_film_shortest_in_plane_bond_and_face_shortest_repeat_degrees": 18.4, "k_mesh": [2, 2, 1], "electron_barrier_with_HSE06_edges_eV": 0.99, "ceramic_HSE06_gap_on_its_mesh_eV": 5.34, "barrier_range_over_the_middle_atoms_eV": 1.02, "barrier_definition": "The bulk's HSE06 conduction edge, lined up on the electrostatic potential at the slab's middle atoms, less the slab's r²SCAN+rVV10 Fermi level. The range is the span of those atoms' line-ups. That span is between single sites of a thin, relaxed slab, and isn't the mean's error. In 173 test designs the innermost atoms alone moved the mean by at most about 0.25 eV.", "bulk_HSE06_and_r2SCAN_edges_seconds_on_16_CPUs": 61, "crystals": ["SrZrO₃ is indexed in Pnma, with a = 5.824 Å, b = 8.187 Å, c = 5.776 Å, as DFT relaxed it. It started from the Crystallography Open Database's entry 1528398, which PET-MAD relaxed first.", "TiAl is indexed in P4/mmm, with a = 2.806 Å, c = 4.057 Å, as DFT relaxed it. It started from the Materials Project's entry mp-1953, which PET-MAD relaxed first."], "structure_relaxed_by_PET_MAD": {"cell_angstrom": [[8.203, -8.187, 0.0], [8.203, 8.187, 0.0], [0.0, 0.0, 27.37]], "elements": ["Sr", "Sr", "Sr", "Sr", "O", "O", "O", "O", "O", "O", "O", "O", "Sr", "Sr", "Sr", "Sr", "O", "O", "O", "O", "O", "O", "O", "O", "Zr", "Zr", "Zr", "Zr", "Zr", "Zr", "Zr", "Zr", "O", "O", "O", "O", "O", "O", "O", "O", "Sr", "Sr", "Sr", "Sr", "O", "O", "O", "O", "O", "O", "O", "O", "Sr", "Sr", "Sr", "Sr", "O", "O", "O", "O", "O", "O", "O", "O", "Zr", "Zr", "Zr", "Zr", "Zr", "Zr", "Zr", "Zr", "O", "O", "O", "O", "O", "O", "O", "O", "Ti", "Ti", "Ti", "Ti", "Ti", "Ti", "Ti", "Ti", "Ti", "Ti", "Al", "Al", "Al", "Al", "Al", "Al", "Al", "Al", "Al", "Al", "Ti", "Ti", "Ti", "Ti", "Ti", "Ti", "Ti", "Ti", "Ti", "Ti", "Al", "Al", "Al", "Al", "Al", "Al", "Al", "Al", "Al", "Al", "Ti", "Ti", "Ti", "Ti", "Ti", "Ti", "Ti", "Ti", "Ti", "Ti", "Al", "Al", "Al", "Al", "Al", "Al", "Al", "Al", "Al", "Al", "Ti", "Ti", "Ti", "Ti", "Ti", "Ti", "Ti", "Ti", "Ti", "Ti", "Al", "Al", "Al", "Al", "Al", "Al", "Al", "Al", "Al", "Al"], "positions_angstrom": [[6.282, 1.895, 11.893], [6.204, -5.99, 11.799], [10.115, -6.032, 11.994], [10.589, 1.945, 11.929], [12.091, -3.632, 12.23], [4.476, -3.874, 12.041], [12.463, -0.191, 11.905], [4.393, -0.582, 12.165], [8.307, 3.473, 12.197], [8.019, -4.355, 11.899], [8.344, 0.224, 12.072], [7.837, -7.805, 12.231], [10.409, -1.807, 11.773], [2.209, -2.124, 11.875], [6.13, 6.271, 11.935], [6.486, -2.186, 11.897], [8.441, -2.024, 10.253], [8.342, 6.105, 10.508], [10.302, -4.453, 10.11], [10.322, 3.857, 10.269], [2.076, 0.18, 10.404], [10.324, 0.306, 10.09], [4.326, 2.016, 10.362], [12.617, 2.076, 10.111], [8.31, 0.009, 9.97], [0.06, -0.036, 10.015], [8.284, -4.078, 9.965], [8.295, 4.065, 10.075], [12.399, -0.019, 9.941], [4.138, -0.05, 10.053], [4.095, 4.102, 10.034], [4.18, -4.041, 9.955], [12.059, -2.084, 9.696], [3.787, -2.034, 9.684], [6.185, 4.242, 10.061], [6.206, -3.84, 9.664], [14.446, -0.295, 9.709], [6.201, -0.172, 9.882], [8.016, 2.06, 9.632], [8.046, -6.203, 9.672], [10.238, -6.141, 8.07], [10.238, 2.047, 8.07], [6.082, 2.047, 8.014], [14.284, 2.047, 8.014], [8.586, -3.769, 7.916], [8.586, 4.418, 7.916], [8.586, -0.325, 7.916], [0.383, -0.325, 7.916], [3.889, 3.769, 7.914], [12.092, 3.769, 7.914], [3.889, 0.325, 7.914], [12.092, 0.325, 7.914], [6.393, 6.141, 7.815], [6.393, -2.047, 7.815], [10.456, -2.051, 7.576], [2.253, -2.051, 7.576], [12.546, -2.051, 6.148], [4.343, -2.051, 6.148], [6.255, 3.98, 6.286], [6.255, -4.208, 6.286], [6.254, 0.106, 6.282], [14.457, 0.106, 6.282], [8.42, -6.143, 6.198], [8.42, 2.044, 6.198], [12.399, 0.063, 5.964], [4.196, 0.063, 5.964], [8.329, -0.016, 5.985], [0.126, -0.016, 5.985], [8.323, -4.082, 5.985], [8.323, 4.106, 5.985], [4.192, 4.021, 5.963], [4.192, -4.167, 5.963], [8.1, 6.135, 5.69], [8.1, -2.052, 5.69], [10.363, -3.95, 5.731], [10.363, 4.238, 5.731], [10.367, -0.163, 5.724], [2.164, -0.163, 5.724], [4.224, 2.042, 5.5], [12.426, 2.042, 5.5], [15.918, 0.509, 14.149], [18.311, -0.183, 15.037], [20.045, 4.63, 14.134], [20.754, -0.757, 14.076], [22.398, 3.922, 15.04], [23.048, -1.793, 15.113], [24.799, 3.325, 14.095], [25.599, -2.703, 14.959], [27.156, 2.318, 15.104], [21.489, -6.797, 14.967], [23.464, -4.642, 14.847], [17.783, 2.682, 15.025], [27.539, -0.528, 14.865], [20.356, 1.927, 14.893], [21.875, 6.774, 15.005], [22.817, 1.094, 14.998], [24.459, 6.013, 14.901], [25.004, 0.055, 13.945], [18.728, -3.009, 14.963], [20.968, -4.006, 13.95], [25.164, -4.044, 17.268], [19.447, 3.325, 17.16], [29.265, 0.049, 17.265], [21.952, 2.516, 17.301], [23.547, 7.415, 17.158], [24.43, 1.695, 17.106], [17.852, -1.582, 17.294], [26.84, 0.858, 17.307], [20.328, -2.4, 17.098], [22.737, -3.246, 17.304], [23.142, -6.135, 17.15], [17.398, 1.242, 17.237], [27.24, -2.039, 17.153], [19.884, 0.461, 17.189], [21.498, 5.343, 17.234], [22.322, -0.358, 17.254], [23.982, 4.554, 17.191], [24.791, -1.177, 17.177], [26.423, 3.74, 17.246], [20.689, -5.271, 17.18], [24.693, -5.565, 19.562], [18.951, 1.804, 19.562], [28.795, -1.471, 19.562], [21.412, 0.985, 19.562], [23.053, 5.898, 19.562], [23.873, 0.166, 19.562], [25.514, 5.079, 19.562], [26.334, -0.652, 19.562], [19.772, -3.927, 19.562], [22.232, -4.746, 19.562], [22.643, -7.612, 19.562], [16.901, -0.243, 19.562], [26.744, -3.518, 19.562], [19.362, -1.062, 19.562], [21.002, 3.851, 19.562], [21.822, -1.88, 19.562], [23.463, 3.032, 19.562], [24.283, -2.699, 19.562], [25.924, 2.213, 19.562], [28.385, 1.395, 19.562], [15.96, 1.033, 21.87], [18.42, 0.214, 21.87], [20.061, 5.127, 21.87], [20.881, -0.605, 21.87], [22.522, 4.308, 21.87], [23.342, -1.423, 21.87], [24.983, 3.489, 21.87], [25.803, -2.242, 21.87], [27.444, 2.67, 21.87], [21.702, -6.336, 21.87], [23.752, -4.289, 21.87], [18.01, 3.08, 21.87], [27.854, -0.195, 21.87], [20.471, 2.261, 21.87], [22.112, 7.174, 21.87], [22.932, 1.442, 21.87], [24.572, 6.355, 21.87], [25.393, 0.624, 21.87], [18.831, -2.652, 21.87], [21.291, -3.47, 21.87]]}, "structure_relaxed_by_DFT": {"cell_angstrom": [[8.203, -8.187, 0.0], [8.203, 8.187, 0.0], [0.0, 0.0, 27.37]], "elements": ["Sr", "Sr", "Sr", "Sr", "O", "O", "O", "O", "O", "O", "O", "O", "Sr", "Sr", "Sr", "Sr", "O", "O", "O", "O", "O", "O", "O", "O", "Zr", "Zr", "Zr", "Zr", "Zr", "Zr", "Zr", "Zr", "O", "O", "O", "O", "O", "O", "O", "O", "Sr", "Sr", "Sr", "Sr", "O", "O", "O", "O", "O", "O", "O", "O", "Sr", "Sr", "Sr", "Sr", "O", "O", "O", "O", "O", "O", "O", "O", "Zr", "Zr", "Zr", "Zr", "Zr", "Zr", "Zr", "Zr", "O", "O", "O", "O", "O", "O", "O", "O", "Ti", "Ti", "Ti", "Ti", "Ti", "Ti", "Ti", "Ti", "Ti", "Ti", "Al", "Al", "Al", "Al", "Al", "Al", "Al", "Al", "Al", "Al", "Ti", "Ti", "Ti", "Ti", "Ti", "Ti", "Ti", "Ti", "Ti", "Ti", "Al", "Al", "Al", "Al", "Al", "Al", "Al", "Al", "Al", "Al", "Ti", "Ti", "Ti", "Ti", "Ti", "Ti", "Ti", "Ti", "Ti", "Ti", "Al", "Al", "Al", "Al", "Al", "Al", "Al", "Al", "Al", "Al", "Ti", "Ti", "Ti", "Ti", "Ti", "Ti", "Ti", "Ti", "Ti", "Ti", "Al", "Al", "Al", "Al", "Al", "Al", "Al", "Al", "Al", "Al"], "positions_angstrom": [[6.304, 1.863, 11.876], [6.172, -6.012, 11.822], [10.075, -6.044, 11.984], [10.574, 1.937, 11.928], [12.197, -3.58, 12.202], [4.483, -3.847, 12.037], [12.42, -0.243, 11.878], [4.361, -0.597, 12.148], [8.246, 3.481, 12.181], [7.967, -4.392, 11.873], [8.394, 0.252, 12.073], [7.906, -7.758, 12.212], [10.406, -1.828, 11.784], [2.244, -2.146, 11.849], [6.12, 6.257, 11.905], [6.48, -2.181, 11.893], [8.453, -2.028, 10.255], [8.362, 6.111, 10.5], [10.307, -4.438, 10.144], [10.323, 3.847, 10.271], [2.087, 0.203, 10.379], [10.325, 0.326, 10.058], [4.367, 2.021, 10.325], [12.624, 2.074, 10.11], [8.326, 0.003, 9.974], [0.067, -0.027, 10.024], [8.28, -4.085, 9.969], [8.289, 4.063, 10.085], [12.397, -0.028, 9.937], [4.144, -0.054, 10.058], [4.107, 4.111, 10.036], [4.189, -4.047, 9.952], [12.052, -2.084, 9.66], [3.79, -2.037, 9.659], [6.191, 4.288, 9.99], [6.204, -3.836, 9.645], [14.45, -0.289, 9.73], [6.211, -0.195, 9.897], [7.997, 2.057, 9.636], [8.053, -6.201, 9.647], [10.238, -6.141, 8.07], [10.238, 2.047, 8.07], [6.082, 2.047, 8.014], [14.284, 2.047, 8.014], [8.586, -3.769, 7.916], [8.586, 4.418, 7.916], [8.586, -0.325, 7.916], [0.383, -0.325, 7.916], [3.889, 3.769, 7.914], [12.092, 3.769, 7.914], [3.889, 0.325, 7.914], [12.092, 0.325, 7.914], [6.393, 6.141, 7.815], [6.393, -2.047, 7.815], [10.456, -2.051, 7.576], [2.253, -2.051, 7.576], [12.546, -2.051, 6.148], [4.343, -2.051, 6.148], [6.255, 3.98, 6.286], [6.255, -4.208, 6.286], [6.254, 0.106, 6.282], [14.457, 0.106, 6.282], [8.42, -6.143, 6.198], [8.42, 2.044, 6.198], [12.399, 0.063, 5.964], [4.196, 0.063, 5.964], [8.329, -0.016, 5.985], [0.126, -0.016, 5.985], [8.323, -4.082, 5.985], [8.323, 4.106, 5.985], [4.192, 4.021, 5.963], [4.192, -4.167, 5.963], [8.1, 6.135, 5.69], [8.1, -2.052, 5.69], [10.363, -3.95, 5.731], [10.363, 4.238, 5.731], [10.367, -0.163, 5.724], [2.164, -0.163, 5.724], [4.224, 2.042, 5.5], [12.426, 2.042, 5.5], [15.937, 0.568, 14.15], [18.317, -0.142, 14.972], [20.083, 4.683, 14.122], [20.729, -0.76, 14.101], [22.408, 3.955, 14.982], [23.075, -1.739, 15.032], [24.777, 3.33, 14.113], [25.672, -2.616, 14.94], [27.184, 2.375, 15.021], [21.559, -6.706, 14.949], [23.545, -4.548, 14.762], [17.825, 2.766, 14.991], [27.62, -0.44, 14.794], [20.359, 1.973, 14.838], [21.92, 6.851, 14.972], [22.795, 1.127, 14.96], [24.46, 6.058, 14.856], [25.018, 0.075, 13.948], [18.707, -2.967, 14.921], [20.971, -3.991, 13.942], [25.196, -4.014, 17.256], [19.467, 3.347, 17.148], [29.294, 0.076, 17.254], [21.957, 2.534, 17.282], [23.567, 7.436, 17.149], [24.422, 1.71, 17.057], [17.858, -1.562, 17.273], [26.826, 0.841, 17.249], [20.323, -2.385, 17.044], [22.722, -3.264, 17.246], [23.16, -6.104, 17.095], [17.415, 1.257, 17.176], [27.258, -2.009, 17.098], [19.887, 0.466, 17.126], [21.515, 5.355, 17.176], [22.33, -0.36, 17.2], [23.984, 4.559, 17.134], [24.783, -1.184, 17.144], [26.43, 3.742, 17.189], [20.68, -5.278, 17.149], [24.69, -5.585, 19.511], [18.948, 1.784, 19.511], [28.791, -1.491, 19.511], [21.409, 0.965, 19.511], [23.049, 5.878, 19.511], [23.87, 0.147, 19.511], [25.51, 5.059, 19.511], [26.33, -0.672, 19.511], [19.768, -3.947, 19.511], [22.229, -4.766, 19.511], [22.639, -7.631, 19.511], [16.897, -0.263, 19.511], [26.741, -3.538, 19.511], [19.358, -1.081, 19.511], [20.999, 3.831, 19.511], [21.819, -1.9, 19.511], [23.46, 3.012, 19.511], [24.28, -2.719, 19.511], [25.92, 2.194, 19.511], [28.381, 1.375, 19.511], [15.956, 1.013, 21.819], [18.417, 0.194, 21.819], [20.058, 5.107, 21.819], [20.878, -0.624, 21.819], [22.518, 4.288, 21.819], [23.339, -1.443, 21.819], [24.979, 3.469, 21.819], [25.8, -2.262, 21.819], [27.44, 2.651, 21.819], [21.698, -6.356, 21.819], [23.749, -4.309, 21.819], [18.007, 3.06, 21.819], [27.85, -0.215, 21.819], [20.468, 2.241, 21.819], [22.108, 7.154, 21.819], [22.929, 1.422, 21.819], [24.569, 6.335, 21.819], [25.389, 0.604, 21.819], [18.827, -2.671, 21.819], [21.288, -3.49, 21.819]]}, "run_times": ["search of a film's placings with PET-MAD (160 atoms): 163 s on 16 vCPUs (AMD EPYC).", "r²SCAN+rVV10 relaxation of a slab, 5 runs (80 to 160 atoms): 53 to 691 s each on 16 vCPUs (AMD EPYC, Intel Xeon).", "r²SCAN+rVV10 levels of a slab (160 atoms): 94 s on 16 vCPUs (Intel Xeon)."]}